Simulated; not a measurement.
{"formula": "RbZnF3", "space_group": "P6_3/mmc", "property": "lattice thermal conductivity", "of": {"temperature_K": 600}, "method": {"name": "the phonons' Boltzmann equation with three-phonon, four-phonon and isotope scattering, and wave-like tunnelling between branches, on forces from r²SCAN", "program": "The DFT code, phono3py 4.13 and FourPhonon 1.3, with our own scripts for the force constants", "known_error": "In our tests near 300 K, some in PBEsol, crystals that were too anharmonic for this method or had imaginary modes came out at 0.3 to 4 times the measured value."}, "notes": ["An element's sites are numbered in the order in which the structure lists them.", "Wavevectors q are in the reciprocal axes of the conventional cell.", "The remaining notes are on the crystal's structure and ground state.", "The gap of a halide in r²SCAN is typically 25 to 35% too narrow, by our tests."], "caution": "Some of these results are doubtful; see the notes after them.", "structure": {"cell": {"a": 5.889, "c": 14.405}, "sites": [["Rb", "2b", 0, 0, 0.25], ["Rb", "4f", "1/3", "2/3", 0.0957], ["Zn", "2a", 0, 0, 0], ["Zn", "4f", "1/3", "2/3", 0.6536], ["F", "6h", 0.5167, 0.0334, 0.25], ["F", "12k", 0.1656, 0.3312, 0.5799]], "relaxed_in": "r²SCAN", "starting_structure": "a measured one from the Crystallography Open Database"}, "values": {"conductivity_W_per_m_K": null}, "ground_state": {"method": "r²SCAN", "program": "dft", "energy_above_hull_meV_per_atom": 0, "magnetic_order": "none"}, "notes_on_the_results": {"notes": ["The conductivity isn't settled, since in displacements as large as thermal motion's at 600 K the cubic forces are 37.2% of the harmonic ones, and we trust force constants of the lattice at rest only up to 30%. The fitted force constants give no imaginary phonon.", "Its phonons' widths are on average 11.5% of their frequencies, where we trust this perturbation theory only up to 8%. The solution itself came to 1.20 W/(m K), as a mean over directions. That and the figures below may be far off, and count as no values. In our tests, crystals that were too anharmonic mostly came out at 0.4 to 0.9 times their measured conductivities, but CuI at 4 times. The force constants were fitted to the forces in 44 randomly displaced supercells, with Born charges found by perturbation theory with r²SCAN.", "By direction, the solution came to 1.17 W/(m K) in the plane of a and b, and 1.25 along c.", "The heat capacity is 2.80 MJ/(m³ K). In displacements as large as classical thermal motion's, the cubic forces are 37% of the harmonic ones. The strongest bonds set that figure, which says little of a loosely held atom. Over all the modes, most of which carry little heat, the phonons' widths are on average 11.5% of their frequencies. Four-phonon collisions make 17% of the scattering of those that carry the heat.", "Half of the heat is carried by phonons below 46 cm⁻¹, and nine tenths below 153, in a spectrum that reaches 509. Half is carried by free paths of over 6.2 nm, in modes that hold 0.56% of the heat capacity. Half is carried by phonons that are faster than 2.4 km/s, and half by those that live longer than 2.3 ps. These medians follow whichever modes still carry the heat, so more scattering can raise them.", "By frequency, in steps of 50 cm⁻¹ from zero, the shares of the heat are 54, 30, 6, 3, 2 and 2%, with 3% above 300. By branch, counted from the lowest at each wavevector, the first 6 carry 19, 22, 15, 6, 13 and 1%, and the other 84 together 24%.", "These are the 8 modes with the largest shares of the heat on this mesh of 147 wavevectors, each with its number of equivalent wavevectors, its frequency, speed and lifetime, and their joint share: branch 3 at q = (1/7, 0, 0), ×6, 43 cm⁻¹, 4.5 km/s, 4.2 ps, 9.4%; branch 5 at q = (1/7, 0, 1/3), ×12, 56 cm⁻¹, 4.2 km/s, 2.3 ps, 7.7%; branch 2 at q = (1/7, 0, 1/3), ×12, 32 cm⁻¹, 2.5 km/s, 6.0 ps, 7.1%; branch 1 at q = (1/7, 0, 1/3), ×12, 30 cm⁻¹, 2.4 km/s, 4.6 ps, 5.1%; branch 5 at q = (0, 0, 1/3), ×2, 38 cm⁻¹, 4.8 km/s, 5.9 ps, 4.8%; branch 2 at q = (1/7, 0, 0), ×6, 24 cm⁻¹, 2.5 km/s, 6.5 ps, 4.5%; branch 1 at q = (1/7, 0, 0), ×6, 23 cm⁻¹, 2.4 km/s, 6.8 ps, 4.5%; branch 2 at q = (1/7, 1/7, 1/3), ×12, 44 cm⁻¹, 2.2 km/s, 2.7 ps, 2.0%. The modes nearest Γ also stand for the longer waves that the mesh misses, so their shares, and those of the lowest frequencies, depend on the mesh. The four-phonon rates are sampled at random, so the lifetime and share of a mode that is scattered mostly that way can be far off.", "It would be 13% higher without four-phonon scattering, 1% higher with one isotope of each element, and the same by relaxation times. Tunnelling between modes gives 46% of it, or 0.55 W/(m K), which is left out of the shares of the heat above. Our own correction for the longest sound waves, which phono3py's mesh samples poorly, gives 10% of the conductivity. In grains of 100 nm, whose walls scatter every phonon, it is 1.13 W/(m K), or 94% as much. That includes 0.55 W/(m K) of tunnelling, which was calculated again with the walls' scattering added to the modes' widths. Of the heat in those grains, tunnelling aside, half is carried below 49 cm⁻¹ and nine tenths below 167, and the lowest three branches carry 54%. With tunnelling, the conductivity within such a grain is 1.11 W/(m K) along a, 1.11 along b and 1.18 along c. Tunnelling isn't calculated again for the mean values without four-phonon scattering and with one isotope of each element, but is held at 0.55 W/(m K).", "By the fitted force constants, the lowest optical mode at Γ is 51 cm⁻¹, moving the atoms mostly perpendicular to c, with 40% of its kinetic energy on Rb (40% on Rb2), 34% on Zn (18% on Zn2 and 16% on Zn1) and 26% on F (26% on F2); and the lowest mode of the waves that double the cell, at A, is 28 cm⁻¹, moving the atoms mostly perpendicular to c, with 43% of its kinetic energy on Rb (29% on Rb2 and 14% on Rb1), 31% on Zn (20% on Zn2 and 11% on Zn1) and 26% on F (19% on F2). Under 40 cm⁻¹ the fit can be off by tens of cm⁻¹, and can hide a weak instability. A mode can be low because its atoms are heavy, so these shares needn't show which atom is held most loosely.", "At 600 K its phonons are strongly damped. Heat then also shifts their frequencies, which is left out, and can change the value by a third or more.", "A separate calculation of its harmonic spectrum, by frozen waves, found no imaginary mode at its own wavevectors."]}, "run_times": {"this_property": ["Drawing of randomly displaced supercells: 4 s on 4 vCPUs (AMD EPYC).", "r²SCAN single point, 48 runs: from 11 s (90 atoms, 3 k-points) to 56 s (150 atoms, 6 k-points) on 16 vCPUs (AMD EPYC), summing to 18 min.", "r²SCAN DFPT permittivity and Born charges with their ground state (30 atoms, 32 k-points, further k-points of its own for the field's response): 26 s on 16 vCPUs (AMD EPYC).", "phono3py and FourPhonon, phonon Boltzmann transport with three-phonon scattering and randomly sampled four-phonon processes, after a fit of force constants to given forces (30 atoms, 147 three-phonon q-points): 4.0 min on 16 vCPUs (AMD EPYC).", "Together these used 6.0 vCPU-hours."]}}